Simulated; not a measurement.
{"formula": "La3NiSi3", "space_group": "Imm2", "property": "magnetic ground state among collinear orders", "method": {"name": "r²SCAN", "program": "dft", "known_error": "On metals with no moment on V to Ni or in an f shell in our tests, it told rightly whether a magnet has a net moment or is an antiferromagnet in 4 of 7, gave moments to 7 of 18 that have no magnetic order, and made weak magnets' moments several times too large. Its competing phases and elements may have used any of our builds. Put on one zero, their energies agreed within 0.13 meV per atom in nine of ten, but about one magnetic run in fifty ended in another state."}, "notes": ["The moments are spins alone, and a site's is that within a sphere whose radius is about 0.4 of its atom's shortest bond.", "A label such as La1 counts that element's sites, in the structure's order.", "The polarisation is averaged over about 0.1 eV."], "caution": "Some of these results are doubtful; see the notes after them.", "structure": {"cell": {"a": 4.088, "b": 4.414, "c": 18.307}, "sites": [["La", "2a", 0, 0, 0], ["La", "2a", 0, 0, 0.3647], ["La", "2b", 0, 0.5, 0.6797], ["Ni", "2b", 0, 0.5, 0.1131], ["Si", "2a", 0, 0, 0.5499], ["Si", "2a", 0, 0, 0.8166], ["Si", "2b", 0, 0.5, 0.2373]], "relaxed_in": "r²SCAN", "starting_structure": "a calculated one from the Materials Project"}, "values": {"magnetic_order": "ferromagnetic", "kind_of_order_is_decided_in_this_method": false, "net_moment_μB_per_formula_unit": 0.58, "magnetisation_T": 0.041, "site_moments_μB": {"La1": 0.08, "La2": 0.09, "Ni": -0.04}, "spin_polarisation_at_fermi_level_percent": 21, "list_of_orders": [{"order": "parallel spins", "energy_meV_per_magnetic_atom": 0}, {"order": "no moments", "energy_meV_per_magnetic_atom": 9.9}]}, "ground_state": {"method": "r²SCAN", "program": "dft", "energy_above_hull_meV_per_atom": 27}, "notes_on_the_results": {"notes": ["By their coarse meshes of k-points, the list's energies can be several meV off.", "Learned potentials relaxed some other structures of this formula and put them higher, and DFT didn't calculate them, so one may still be lower.", "The magnetic order is undecided, since a rougher run with opposed spins, which are slight within the atomic spheres, ended near or below parallel spins and wasn't followed up. The values are for the lowest of the other states. DFT often gives a metal weak moments that the real one lacks, so this one's may not be real.", "No state is clearly lower than this one, of those found from seven collinear starts. The list's distances and energies, per magnetic atom, are from rougher runs with fewer k-points, on the structure relaxed from parallel spins. With the two compared states relaxed and with the full k-points, the best other state lies 8.7 meV per magnetic atom higher. One rougher run, whose opposed spins are slight within the atomic spheres, ended 0.2 meV per magnetic atom above parallel spins, and isn't counted among the other states. So parallel spins may lead by less or not at all. The atoms that count as magnetic here are 2/3 of the La."]}}